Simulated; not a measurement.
{"subject": "Segregation of Nb to the coincidence interface of Ru(0001) with Al-terminated α-Al2O3(0001)", "series": ["Guests at the coincidence interface of Ru(0001) with Al-terminated α-Al2O3(0001), in which the guest changes", "Nb at the interfaces of Ru (hcp), in which the other material or the faces that meet changes"], "method": "Plane-wave PAW r²SCAN, at a cutoff of 540 eV, with no spin–orbit coupling, zero-point energy or entropy. The periodic cell has 164 sites and one guest for every 0.76 nm² of the interface, 9.4 Å from its images. Its size is fixed, and its second interface, whose atoms are held, is 14.9 Å away across the Ru. The learned potential PET-MAD proposed forms at the interface from 19 starts. r²SCAN relaxed 4 of those forms, mostly the likeliest to be lowest. The perfect crystal, in a cell of 96 sites, was searched likewise. The starts had the guest both on sites and in holes, and an atom that it replaces goes to the perfect crystal. A guest beside a vacancy wasn't tried, and a large one may lie lower there. Nor was it tried on the sites of the Al2O3 or inside that, where it may lie lower. Relaxations ran to 0.015 eV/Å, looser than the program's default, on 6 k-points with a Gaussian smearing of 0.25 eV. Each energy is a single point on 31 k-points, at a smearing of 0.15 eV, with a search for lower electronic states, extrapolated to no smearing. In those the program solves a few k-points and interpolates to the rest, which isn't its default, and the search's trials take a coarser mesh. The other cells' meshes are about as dense. The other methods are such single points on r²SCAN's lowest structures, scaled to their own volume of Ru: PBEsol (510 eV, lengths × 0.9954) and RPBE (510 eV, lengths × 1.0116). Neighbours are an element's atoms up to 1.25 times as far as its nearest. A Bader charge is left out where the program warned that the basins are ill-defined. A segregation energy is a form's energy less that of the guest's lowest form in the perfect crystal, so a negative one means that the interface binds it. Whether the guest would dissolve or precipitate isn't tested.", "known_errors": "In our tests on 6 cases at interfaces, twice the area moved the lowest segregation energy by 0.04 eV on average (8% of the mean size, and at most 0.11 eV), and the change in the work of separation by 0.07 eV on average (8% of the mean size, and at most 0.18 eV). Harder searches on other potentials found a form over 0.05 eV lower, in the bulk or at the interface, in none of 20 random cases, and on the faces in 4 of 20. None of those tests had a compound wire or SiO2. ", "lab_check": "Too few measurements could be compared to pass or fail our segregation energies at interfaces. Against the only one, a loosely measured enthalpy at Al's interface with Al₂O₃, r²SCAN bound the guest too weakly, by 57% of the measured size.", "clean_interface": {"method": "r²SCAN", "surface_cells_of_wire_and_partner": [3, 1], "angle_between_their_shortest_lattice_vectors_deg": 30.0, "wire_strain_percent": 0, "partner_principal_strains_percent": [-1.6, -1.6], "wire_thickness_A": 14.9, "partner_thickness_A": 9.7, "wire_atoms_in_a_full_layer": 12, "wire_atoms_added_at_the_interface": 0, "wires_outer_layers": [{"atoms": 12, "spacing_from_the_partners_first_layer_A": 1.98}], "pairs_across_the_interface": {"Ru-Al": {"shortest_A": 2.57, "within_3.2_A": {"pairs_per_nm2": 15.8, "mean_A": 2.57}}, "Ru-O": {"shortest_A": 2.3, "within_2.54_A": {"pairs_per_nm2": 15.8, "mean_A": 2.3}}}, "work_of_separation_J_m2": 1.55, "work_of_parting_one_layer_within_the_wire_J_m2": 6.49, "found_by": "learned potentials' searches over translations and the number of the wire's atoms, with the lowest forms relaxed in r²SCAN. The orientation and termination were chosen, and the interface was kept sharp.", "works_between_the_materials": "They're of this form in a slab with the oxide's far face bare, since a second interface raises them."}, "in_the_perfect_crystal": [{"form": "in place of Ru", "r²SCAN": {"site_without_the_guest": {"neighbours": "12 Ru at a mean 2.67 Å", "Voronoi_volume_A3": 13.5}, "guest_to_neighbours_A": {"Ru": [2.67, 2.67, 2.67, 2.68, 2.68, 2.68, 2.74, 2.74, 2.74, 2.74, 2.74, 2.74]}, "guest_Voronoi_volume_A3": 14.0, "largest_move_of_the_host_A": 0.04, "guest_Bader_charge_e": 1.32}}], "at_the_interface": [{"form": "in place of Ru, 3.0 Å from the plane", "such_places_per_nm2": 5.26, "r²SCAN": {"site_without_the_guest": {"neighbours": "12 Ru at a mean 2.66 Å", "Voronoi_volume_A3": 13.4}, "guest_to_neighbours_A": {"Ru": [2.63, 2.63, 2.63, 2.72, 2.72, 2.72, 2.73, 2.73, 2.73, 2.73, 2.73, 2.73]}, "guest_Voronoi_volume_A3": 14.0, "largest_move_of_the_host_A": 0.06, "guest_Bader_charge_e": 1.37, "segregation_energy_eV": -0.44}}, {"form": "in place of Ru, 1.0 Å from the plane", "such_places_per_nm2": 15.79, "r²SCAN": {"site_without_the_guest": {"neighbours": "1 O at a mean 2.30 Å, 9 Ru at a mean 2.66 Å and 1 Al at a mean 2.57 Å", "Voronoi_volume_A3": 13.2}, "guest_to_neighbours_A": {"O": [2.21], "Ru": [2.63, 2.63, 2.66, 2.67, 2.67, 2.68, 2.68, 2.81, 2.81], "Al": [2.74]}, "guest_Voronoi_volume_A3": 13.7, "largest_move_of_the_host_A": 0.21, "segregation_energy_eV": -0.37}}, {"form": "in place of Ru, 3.0 Å from the plane", "such_places_per_nm2": 5.26, "r²SCAN": {"site_without_the_guest": {"neighbours": "12 Ru at a mean 2.65 Å", "Voronoi_volume_A3": 13.2}, "guest_to_neighbours_A": {"Ru": [2.58, 2.58, 2.58, 2.7, 2.7, 2.7, 2.73, 2.73, 2.73, 2.73, 2.73, 2.73]}, "guest_Voronoi_volume_A3": 13.7, "largest_move_of_the_host_A": 0.05, "guest_Bader_charge_e": 1.36, "segregation_energy_eV": -0.32}}, {"form": "in place of Ru, 3.0 Å from the plane", "such_places_per_nm2": 5.26, "r²SCAN": {"site_without_the_guest": {"neighbours": "12 Ru at a mean 2.65 Å", "Voronoi_volume_A3": 13.2}, "guest_to_neighbours_A": {"Ru": [2.58, 2.58, 2.58, 2.7, 2.7, 2.7, 2.73, 2.73, 2.73, 2.73, 2.73, 2.73]}, "guest_Voronoi_volume_A3": 13.7, "largest_move_of_the_host_A": 0.05, "guest_Bader_charge_e": 1.36, "segregation_energy_eV": -0.28}}], "lowest_form": {"segregation_energy_eV": {"r²SCAN": -0.44, "PBEsol": -0.39, "RPBE": -0.38}, "agreement": "The methods agree on the sign. In r²SCAN, PBEsol and RPBE the interface binds the guest. They span 0.06 eV, or 14% of the largest."}, "cohesion": {"method": "The cell is parted between its two materials by 13 Å of vacuum, with a dipole correction, and relaxed. The change in the work of separation is the guest's energy on the faces less that in its lowest form at the interface (Rice and Wang's measure), so a positive one strengthens it and a negative one embrittles it. This is ideal brittle parting, with no plasticity, and it matters only as far as the guest gathers there. r²SCAN relaxed 2 of the potential's forms on the faces. The two materials stay joined at the cell's second interface.", "lab_check": "This sort missed its lab check, of the sign of a guest's effect on adhesion. With the guest in the lowest form that counted on either face, r²SCAN (in some cases r²SCAN+rVV10) had the right sign in 12 of 13 cases where it lowers a measured adhesion, and in 6 of 11 where it raises one (3 of 11 before we found values on oxides' faces unsound, and stopped counting them). With the guest kept on the wire's face those were 9 of 13 and 9 of 11. Most of the measurements are loose, and a bare face can be far more reactive than a real one.", "with_the_guest_on_the_face_of_the_wire": {"form": "in place of Ru, in the outermost plane of the face of Ru", "r²SCAN": {"site_without_the_guest": {"neighbours": "9 Ru at a mean 2.66 Å"}, "guest_to_neighbours_A": {"Ru": [2.66, 2.66, 2.67, 2.75, 2.75, 2.75, 2.75, 2.75, 2.75]}, "largest_move_of_the_host_A": 0.05, "guest_Bader_charge_e": 1.17, "change_in_work_function_eV": -0.07, "segregation_energy_eV": -0.41}, "change_in_work_of_separation_eV_per_guest": {"r²SCAN": 0.03, "PBEsol": -0.09, "RPBE": 0.01}, "at_this_coverage": {"r²SCAN": {"J_m2": 0.01, "percent_of_the_clean_work": 0.4}}, "agreement": "In PBEsol it lowers the work of this parting, which may not be the easiest. In r²SCAN and RPBE the value is within 0.05 eV of zero. They span 0.12 eV, or 133% of the largest.", "on_another_form": "In RPBE the change is that of another of r²SCAN's forms there, which lies lower in that method."}, "with_the_guest_on_the_face_of_the_other_material": "No value is given. In this cell a guest there can trade electrons with the wire, through the second interface, which it couldn't once they were parted. "}, "structure": {"about": "The lowest form at the interface, relaxed in r²SCAN, in Å, from the guest outwards. The interface is normal to z.", "cell": [[8.113, 4.684, 0.0], [-8.113, 4.684, 0.0], [0.0, 0.0, 24.559]], "atoms": "Nb 0.00 0.00 0.00; Ru -1.46 -0.84 2.02; Ru 0.00 1.68 2.02; Ru 1.45 -0.84 2.02; Ru -1.37 -0.79 -2.22; Ru 0.00 1.58 -2.22; Ru 1.37 -0.79 -2.22; Ru -2.73 0.01 -0.07; Ru -1.36 -2.37 -0.07; Ru 1.36 -2.37 -0.07; Ru -1.37 2.36 -0.07; Ru 1.37 2.36 -0.07; Ru 2.73 0.01 -0.07; Ru -2.64 1.52 1.99; Ru 0.01 -3.04 1.99; Ru 2.64 1.53 1.99; Ru -2.70 1.56 -2.20; Ru 0.00 -3.12 -2.20; Ru 2.70 1.56 -2.20; Al 0.00 0.00 3.95; Ru 0.00 0.00 -4.33; Ru -4.06 -0.72 1.98; Ru 4.07 -0.72 1.98; O -1.47 -0.81 4.30; O 0.04 1.68 4.30; O 1.44 -0.87 4.30; Ru -4.05 2.34 -0.06; Ru 0.00 -4.68 -0.06; Ru 4.05 2.34 -0.06; Ru -2.71 -3.12 -2.21; Ru -4.06 -0.79 -2.21; Ru 2.71 -3.12 -2.21; Ru 1.35 3.91 -2.21; Ru -1.35 3.91 -2.21; Ru 4.06 -0.79 -2.21; Ru 1.35 -2.35 -4.35; Ru -2.71 0.00 -4.35; Ru 1.36 2.34 -4.35; Ru -1.36 2.34 -4.36; Ru 2.71 0.00 -4.36; Ru -1.35 -2.35 -4.36; O -2.61 1.47 4.29; O 0.03 -2.99 4.29; O 2.58 1.53 4.29; Ru -5.41 0.00 -0.07; Ru 5.41 0.00 -0.07; O -4.02 -0.65 4.29; O 2.58 -3.16 4.29; O 1.45 3.81 4.29; Al -1.35 2.34 5.28; Al -1.35 -2.34 5.28; Al 2.70 0.00 5.28; O 4.09 -0.65 4.29; Ru 5.45 1.52 1.98; Ru -5.46 1.53 1.98; Al -4.05 2.34 3.98; Al 0.00 -4.68 3.98; Al -4.06 -2.34 3.98; Al -2.70 0.00 5.54; Al 1.35 -2.34 5.54; Al 1.35 2.34 5.54; Ru 0.00 4.68 -4.35; Ru 4.06 -2.34 -4.35; Ru -4.06 -2.34 -4.35; O -1.34 0.88 6.45; O -0.09 -1.60 6.45; O 1.44 0.72 6.45; Ru -1.35 -0.78 -6.48; Ru 0.00 1.56 -6.48; Ru 1.35 -0.78 -6.48; Ru 5.41 0.00 -4.34; Ru -5.41 0.00 -4.35; Ru 6.71 -0.80 1.98; Ru -6.71 -0.80 1.98; O 5.50 1.47 4.29; O -2.63 -1.62 6.45; O -0.09 3.08 6.45; O 2.72 -1.46 6.45; Ru -2.70 1.56 -6.48; Ru 0.00 -3.12 -6.48; Ru 2.70 1.56 -6.48; Al 0.00 0.00 7.40; Al -5.41 0.00 5.28; O -2.63 3.06 6.44; O -1.34 -3.81 6.44; O 3.97 0.74 6.44; Ru 1.35 3.90 -6.49; Ru 2.71 -3.12 -6.49; Ru -4.06 -0.78 -6.49; Ru 4.06 -0.78 -6.49; O -4.14 0.74 6.45; Al 5.41 0.00 5.54; O 6.64 -0.82 4.29; Al -1.35 2.34 7.89; Al -1.35 -2.34 7.89; Al 2.70 0.00 7.89; O -5.40 -1.47 6.45; Ru 5.41 1.56 -6.49; Ru 0.00 0.00 -8.60; Al -4.05 -2.34 7.40; Al 4.06 -2.34 7.40; O -1.27 -0.71 8.65; O 0.02 1.45 8.65; O 1.25 -0.74 8.65; Ru -2.70 0.00 -8.60; Ru 1.35 2.34 -8.60; Ru 1.35 -2.34 -8.60; Ru -1.35 -2.34 -8.64; Ru -1.35 2.34 -8.64; Ru 2.71 0.00 -8.64; O -2.81 1.60 8.65; O 0.02 -3.23 8.65; O 2.79 1.64 8.65; O -6.68 0.72 6.45; Ru 6.76 -0.78 -6.49; Al -5.41 0.00 7.89; O -4.03 -0.89 8.65; O 1.25 3.94 8.65; O 2.79 -3.05 8.65; O 4.08 -0.89 8.65; Ru -4.05 2.34 -8.61; Ru 0.00 -4.68 -8.61; Ru -4.06 -2.34 -8.61; Al 0.00 0.00 9.98; Al -2.70 0.00 9.72; Al 1.35 -2.34 9.72; Al 1.35 2.34 9.72; Ru 5.41 0.00 -8.60; Ru -5.41 0.00 -8.64; O 5.30 1.60 8.65; Ru -1.35 -0.77 -10.67; Ru 0.01 1.56 -10.67; Ru 1.35 -0.79 -10.67; O -1.39 0.73 10.82; O 0.07 -1.57 10.82; O 1.33 0.84 10.82; Al -8.11 0.00 7.40; Al -4.06 -2.34 9.98; Al -4.06 2.34 9.98; O 6.85 -0.71 8.65; Ru -2.71 1.56 -10.67; Ru 0.01 -3.13 -10.67; Ru 2.70 1.57 -10.67; Al 5.41 0.00 9.72; O -2.73 -1.50 10.82; O 0.07 3.12 10.82; O 2.67 -1.62 10.82; Ru -4.05 -0.78 -10.67; Ru 1.35 3.90 -10.67; Ru 2.70 -3.11 -10.67; Ru 4.07 -0.78 -10.67; O -3.99 0.77 10.82; O 2.67 3.07 10.82; O 1.33 -3.84 10.82; O 4.13 0.77 10.82; Al -1.35 -2.34 11.43; Al -1.35 2.34 11.43; Al 2.71 0.00 11.43; Ru 5.40 1.56 -10.67; O 5.38 -1.50 10.82; Al -5.41 0.00 11.43; Ru 6.76 -0.77 -10.67; O 6.72 0.73 10.82; Al -8.11 0.00 9.98"}, "run_times": ["relaxations with the learned potential PET-MAD, which propose the guest's sites, 3 runs (96 to 164 atoms): 199 to 211 s each on 16 vCPUs (AMD EPYC, Intel Xeon).", "r²SCAN relaxation, 10 runs (96 to 164 atoms): 108 to 1,318 s each on 8 vCPUs (AMD EPYC, AMD EPYC 9755, Intel Xeon).", "r²SCAN single point, with a search for lower electronic states, in the DFT code, 7 runs (96 to 164 atoms): 428 to 1,980 s each on 16 vCPUs (AMD EPYC, Intel Xeon, Intel Xeon 6975P-C).", "PBEsol stresses of the perfect crystal, for its lattice, in the DFT code (2 atoms): 13 s on 16 vCPUs (AMD EPYC).", "PBEsol single point, with a search for lower electronic states, in the DFT code, 2 runs (96 atoms): 361 to 1,274 s each on 8 vCPUs (AMD EPYC, Intel Xeon).", "RPBE stresses of the perfect crystal, for its lattice, in the DFT code (2 atoms): 13 s on 16 vCPUs (AMD EPYC).", "RPBE single point, with a search for lower electronic states, in the DFT code, 2 runs (96 atoms): 391 to 430 s each on 8 vCPUs (AMD EPYC).", "PBEsol single point, with a search for lower electronic states, in the DFT code (164 atoms): 690 s on 16 vCPUs (AMD EPYC 9755).", "PBEsol single point, with a search for lower electronic states, in the DFT code, 2 runs (164 atoms): 27 to 37 s each on one H200.", "RPBE single point, with a search for lower electronic states, in the DFT code (164 atoms): 513 s on 16 vCPUs (AMD EPYC).", "RPBE single point, with a search for lower electronic states, in the DFT code, 2 runs (164 atoms): 28 to 42 s each on one H200.", "r²SCAN relaxation (164 atoms): 19 s on one H200.", "r²SCAN relaxation, 2 runs (164 atoms): 341 to 408 s each on 16 vCPUs (AMD EPYC).", "r²SCAN relaxation (164 atoms): 19 s on one H100.", "r²SCAN single point, with a search for lower electronic states, in the DFT code (164 atoms): 70 s on one H200.", "r²SCAN single point, with a search for lower electronic states, in the DFT code, 2 runs (164 atoms): 76 to 77 s each on one H100.", "PBEsol single point, with a search for lower electronic states, in the DFT code, 2 runs (164 atoms): 39 to 40 s each on one H100.", "RPBE single point, with a search for lower electronic states, in the DFT code, 2 runs (164 atoms): 42 to 52 s each on one H100."]}